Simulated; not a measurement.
{"formula": "BaAu4Al8Si", "space_group": "P4mm", "property": "plasma frequency and Fermi velocity", "method": {"name": "r²SCAN", "program": "The DFT code and BoltzTraP2 26.3.1", "known_error": "In our tests on 28 metals, its plasma frequencies missed the measured ones by 13% in the median and were mostly too high, most of all in the magnets Fe and FeSn, at 1.7 and 2.6 times the measured."}, "notes": ["BoltzTraP2 interpolated the bands from 510 irreducible k-points. The sums over the Fermi surface are at 300 K, without spin–orbit coupling. The plasma frequency is Drude's, unscreened. All electrons are taken to have one mean free path λ, which isn't calculated. Correlations that make electrons heavier are left out."], "structure": {"cell": {"a": 4.329, "c": 14.441}, "sites": [["Ba", "1a", 0, 0, 0], ["Au", "1a", 0, 0, 0.2875], ["Au", "1a", 0, 0, 0.6964], ["Au", "1b", 0.5, 0.5, 0.4927], ["Au", "1b", 0.5, 0.5, 0.8991], ["Al", "2c", 0.5, 0, 0.1906], ["Al", "2c", 0.5, 0, 0.3907], ["Al", "2c", 0.5, 0, 0.5958], ["Al", "2c", 0.5, 0, 0.797], ["Si", "1b", 0.5, 0.5, 0.0853]], "relaxed_in": "r²SCAN", "starting_structure": "a calculated one, made by putting other elements into a structure from the Materials Project or the Crystallography Open Database and relaxing it with the learned potential PET-OMat"}, "values": {"plasma_frequency_eV": 4.33, "rms_fermi_velocity_1e5_m_per_s": 7.32, "resistivity_times_mean_free_path_1e-16_ohm_m2": 20.3, "lowest_plasma_frequency_eV": 1.94, "highest_plasma_frequency_eV": 5.12, "resistivity_times_mean_free_path_along_best_axis_1e-16_ohm_m2": 14.7, "resistivity_times_mean_free_path_along_worst_axis_1e-16_ohm_m2": 84.0}, "ground_state": {"method": "r²SCAN", "program": "dft", "energy_above_hull_meV_per_atom": 10, "magnetic_order": "none"}, "notes_on_the_results": {"notes": ["The plasma frequency is 5.12 eV in the ab plane and 1.94 along c, with a root mean square of 4.33. On their own k-mesh, these sums have 0.26 states per eV and atom at the Fermi level.", "The resistivity times λ is 14.7 × 10⁻¹⁶ Ω m² in the ab plane and 84.0 along c, with a harmonic mean of 20.3.", "The remaining notes are on the crystal's structure and ground state.", "The crystal lies 10 meV per atom above another structure of this formula, one built by analogy with a form of SmAu₄Al₈Si, in space group I4/mmm."]}, "run_times": {"this_property": ["r²SCAN single point with band energies, 7 runs (14 atoms, 243 k-points): from 13 s (bands at 40 k-points) to 30 s (bands at 510 k-points) on 16 vCPUs (AMD EPYC), summing to 2.8 min.", "BoltzTraP2, band interpolation and Boltzmann transport, 4 runs (14 atoms, 6 bands): from 4 s (40 irreducible k-points) to 6 s (510 irreducible k-points) on 4 vCPUs (AMD EPYC), summing to 19 s.", "Together these used 46 vCPU-minutes."]}}